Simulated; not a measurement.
{"formula": "PaTcPO", "space_group": "P4/nmm", "property": "magnetic ground state among collinear orders", "method": {"name": "r²SCAN", "program": "dft", "known_error": "On compounds of Ce, Yb and the actinides in our tests, it told rightly whether a magnet has a net moment or is an antiferromagnet in 29 of 41, and gave moments to 30 of 43 that have no magnetic order. Its competing phases and elements may have used any of our builds. Put on one zero, their energies agreed within 0.13 meV per atom in nine of ten, but about one magnetic run in fifty ended in another state."}, "notes": ["The moments are spins alone, and a site's is that within a sphere whose radius is about 0.4 of its atom's shortest bond.", "The values with spin–orbit coupling rest on a further run, with no atom moved and the spins started along c. All the others leave it out.", "Few compounds of Pa have been made, so a missing competing phase is likelier than usual.", "A partly filled 5f shell has several states in r²SCAN, and a calculation can end in one that is up to 0.1 eV per atom above the lowest, with another gap and another ranking of the magnetic orders. In our tests, r²SCAN's volumes for metals with moments on uranium, plutonium or americium ran from 6% too small to 15% too large.", "DFT can miss strong correlation in the 5f bands of protactinium, so the real states at the Fermi level may be quite different.", "r²SCAN can give a metal moments that are too large, or that the real one lacks, and can choose the wrong order."], "caution": "Some of these results are doubtful; see the notes after them.", "structure": {"origin_choice": 2, "cell": {"a": 4.027, "c": 7.571}, "sites": [["Pa", "2c", 0.25, 0.25, 0.3326], ["Tc", "2a", 0.75, 0.25, 0], ["P", "2c", 0.25, 0.25, 0.8425], ["O", "2b", 0.75, 0.25, 0.5]], "relaxed_in": "r²SCAN", "starting_structure": "a calculated one from the Alexandria database"}, "values": {"magnetic_order": "ferromagnetic", "kind_of_order_is_decided_in_this_method": true, "net_moment_μB_per_formula_unit": 0.81, "magnetisation_T": 0.15, "site_moments_μB": {"Pa": 0.53, "Tc": -0.06}, "spin_polarisation_at_fermi_level_percent": -48, "with_spin_orbit": {"sizes_of_spin_moments_μB": {"Pa": 0.45}, "net_spin_moment_μB_per_formula_unit": 0.72}, "without_it_on_the_same_k_points": {"sizes_of_spin_moments_μB": {"Pa": 0.52}, "net_spin_moment_μB_per_formula_unit": 0.76}, "list_of_orders": [{"order": "parallel spins", "energy_meV_per_magnetic_atom": 0}, {"order": "spins opposed in all of the Pa–Pa pairs at 3.81 Å and none at 4.03 Å", "energy_meV_per_magnetic_atom": 4.3}, {"order": "spins opposed in 1/4 of the Pa–Pa pairs at 3.81 Å and half at 4.03 Å (0.4 μB on Pa)", "energy_meV_per_magnetic_atom": 34}, {"order": "spins opposed in half of the Pa–Pa pairs at 3.81 Å and half at 4.03 Å (0.3 μB on Pa)", "energy_meV_per_magnetic_atom": 45}]}, "ground_state": {"method": "r²SCAN", "program": "dft", "energy_above_hull_meV_per_atom": 10}, "notes_on_the_results": {"notes": ["By their coarse meshes of k-points, the list's energies can be several meV off.", "The polarisation is averaged over about 0.1 eV, and is negative since it favours the minority spin.", "The moments on protactinium are the spins alone, without the orbital moment, which opposes the spin and is usually as large or larger. The real moments on protactinium, and their order, may be quite different, and in many such metals they vanish.", "This is the lowest state found from nine collinear starts. The list's distances and energies, per Pa, are from rougher runs with fewer k-points, on the structure relaxed from parallel spins. With the full k-points, and relaxed only where that promised a gain, the best other state lies 5.3 meV per Pa higher. The list leaves out further states, from +53 up.", "Spin–orbit coupling takes the ground state's density of states at the Fermi level from 0.40 to 0.50 per eV per atom."]}}